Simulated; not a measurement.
{"formula": "ScAlO3", "space_group": "Pnma", "property": "the elastic constants, and the bulk, shear and Young's moduli", "method": {"name": "small strains, starting from the crystal as relaxed in revPBE", "program": "our DFT code", "run_in": "revPBE", "as_run": ["Our DFT code strained the relaxed crystal, in revPBE."], "in_general": "The cell is strained slightly along each independent direction, its atoms are relaxed, and the elastic constants are read from the stresses, in the ground state's own method and magnetic order. The moduli are Hill's means for a dense polycrystal at 0 K. They say how a perfect crystal gives at first, and nothing of when it yields or breaks. Our DFT code, VASP or ABINIT gives the forces and stresses, and our own scripts fit the constants to them. Outside our DFT code they also relax the atoms, and they correct VASP's stress for its cutoff."}, "notes": ["Our DFT code strained the relaxed crystal, in revPBE."], "structure": {"cell": {"a": 5.281, "b": 7.364, "c": 4.997}, "sites": [["Sc", "4c", 0.067, 0.25, 0.4775], ["Al", "4a", 0, 0, 0], ["O", "4c", 0.4529, 0.25, 0.6238], ["O", "8d", 0.1953, 0.5635, 0.693]], "relaxed_in": "revPBE", "starting_structure": "a measured one from the Crystallography Open Database"}, "values": {"bulk_modulus_in_GPa": 194, "shear_modulus_in_GPa": 110, "Young's_modulus_in_GPa": 278}, "notes_on_the_results": {"notes": ["Elastic constants in GPa (atoms relaxed under strains of about 1%, x along a and y in the plane of a and b): C₁₁ = 404, C₁₂ = 136, C₁₃ = 116, C₂₂ = 258, C₂₃ = 122, C₃₃ = 364, C₄₄ = 106, C₅₅ = 100, C₆₆ = 140.", "A polycrystal, by Hill's mean: bulk modulus 194 GPa, shear modulus 110 GPa, Young's modulus 278 GPa, Poisson's ratio 0.26."]}, "run_times": {"this_calculation": ["Our DFT code, revPBE relaxation in a fixed cell for the elastic constants, 6 runs (20 atoms, 96 k-points, 5 steps): 8 to 24 s each on 16 vCPUs, summing to 86 s.", "Our DFT code, revPBE relaxation in a fixed cell for the elastic constants (20 atoms, 96 k-points, 1 step): 6 s on 4 vCPUs (AMD EPYC).", "Together these used 23 vCPU-minutes."]}}